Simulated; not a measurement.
{"formula": "ZrTi3Mo2", "space_group": "P4/mmm", "property": "relaxed structure and formation energy", "method": {"name": "r²SCAN", "program": "dft", "known_error": "On alloys and other crystals with few anions or none in our tests, it missed measured formation enthalpies by 0.05 eV per atom and volumes by 1.5% on average. Its competing phases and elements may have used any of our builds. Put on one zero, their energies agreed within 0.13 meV per atom in nine of ten, but about one magnetic run in fifty ended in another state."}, "notes": ["A learned potential took the relaxation's first steps, and DFT finished it. No distortion of lower symmetry was looked for, except any that an order of spins or orbitals brings, so the crystal may be unstable against one.", "The hull is built from a list of measured and predicted phases of these elements, in the same method. Most of those were relaxed by a learned potential and then loosely by DFT, which in a few left the potential's cell as it was.", "In our tests the cohesive energies of 22 transition metals missed by 0.4 eV per atom on average, and a compound carries its elements' errors in proportion.", "The states at the Fermi level are averaged over about 0.1 eV.", "A label such as Ti1 counts that element's sites, in the structure's order.", "The formation energy is relative to ω-Zr (lower in r²SCAN than its usual form), ω-Ti (lower in r²SCAN than its usual form) and bcc Mo.", "Our list of phases has no other structure of this formula, so none was compared."], "structure": {"cell": {"a": 3.227, "c": 9.956}, "sites": [["Zr", "1a", 0, 0, 0], ["Ti", "1d", 0.5, 0.5, 0.5], ["Ti", "2h", 0.5, 0.5, 0.2038], ["Mo", "2g", 0, 0, 0.339]], "relaxed_in": "r²SCAN", "before_relaxation": {"source": "a calculated one from the Alexandria database", "space_group": "P4/mmm", "cell": {"a": 3.23, "c": 9.974}, "sites": [["Zr", "1a", 0, 0, 0], ["Ti", "1d", 0.5, 0.5, 0.5], ["Ti", "2h", 0.5, 0.5, 0.2018], ["Mo", "2g", 0, 0, 0.3386]]}}, "values": {"formation_energy_eV_per_atom": -0.005, "energy_above_hull_meV_per_atom": 83, "cohesive_energy_eV_per_atom": 5.17, "band_gap_eV": 0.0, "states_at_fermi_level_per_eV_per_atom": 1.55, "unenhanced_sommerfeld_coefficient_mJ_per_K2_per_mol_of_atoms": 3.65, "density_g_per_cm3": 6.83, "volume_Å3_per_atom": 17.28, "magnetic_order": "none", "dimensions_of_bonding": 3, "is_polar": false, "nearest_neighbours_Å": {"Ti–Mo": 2.65, "Zr–Ti": 3.05}, "neighbours": {"Zr": "8 Ti at 3.05 Å, 4 Zr at 3.23 Å and 2 Mo at 3.37 Å", "Ti1": "8 Mo at 2.79 Å and 6 Ti (2 at 2.95 and 4 at 3.23 Å)", "Ti2": "4 Mo at 2.65 Å, 5 Ti (1 at 2.95 and 4 at 3.23 Å) and 4 Zr at 3.05 Å", "Mo": "8 Ti (4 at 2.65 and 4 at 2.79 Å), 5 Mo (1 at 3.21 and 4 at 3.23 Å) and 1 Zr at 3.37 Å"}, "lowest_mixture_of_other_formulas": [{"formula": "Zr2TiMo3", "space_group": "R-3m", "share_of_atoms": 0.5, "formation_energy_eV_per_atom": -0.132, "structure_is_from": "our own calculations"}, {"formula": "Ti2Mo", "space_group": "C2/m", "share_of_atoms": 0.25, "formation_energy_eV_per_atom": -0.087, "structure_is_by_analogy": true}, {"formula": "Ti", "share_of_atoms": 0.25}], "energy_above_that_mixture_meV_per_atom": 83}, "notes_on_the_results": {"notes": ["No lower state came from starting with parallel or opposed spins. The first, coarse run had moments, which died in the relaxation."]}, "run_times": {"relaxation_and_ground_state": ["The learned potential PET-MAD, first guess at the structure, which DFT may not use (6 atoms): 13 s on 4 vCPUs (AMD EPYC).", "r²SCAN single point, 20 runs: from 4 s (6 atoms, 324 k-points, light settings) to 32 s (12 atoms, 200 k-points, spin-polarised, light settings) on 4 vCPUs, summing to 3.7 min.", "r²SCAN relaxation, 3 runs (6 atoms, 4 steps): from 5 s (864 k-points) to 12 s (384 k-points, spin-polarised) on 16 vCPUs (AMD EPYC), summing to 28 s.", "r²SCAN single point with band energies (6 atoms, 432 k-points, bands at 207 k-points): 9 s on 4 vCPUs (AMD EPYC).", "Together these used 24 vCPU-minutes."]}}